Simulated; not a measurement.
{"formula": "W2C", "space_group": "Pbcn", "property": "dilute substitutional solute", "of": {"solute": "Ca", "on_the_site_of": "W"}, "method": {"name": "r²SCAN supercell, relaxed in a fixed cell and corrected for its strain", "program": "dft", "known_error": "In pure non-magnetic metals, plain r²SCAN missed 22 measured heats of solution by 0.13 eV on average and up to 0.5, 32 changes of volume by 0.6 Å³ and up to 3.8, with transition metals' the worst, and 18 bindings with a vacancy by 0.07 eV and up to 0.2, and all three heats at saturation were 0.3 to 0.7 eV too high; no compound was checked."}, "notes": ["One atom of Ca took the place of one of W in a supercell of 48 atoms that repeats every 9.3 Å, and the atoms were relaxed in the fixed cell.", "No site between the atoms was calculated. Each relaxation kept its starting symmetry, so a lower form with less would have been missed. Zero-point motion and the entropy of vibrations are left out.", "The values leave out spin–orbit coupling."], "structure": {"cell": {"a": 4.716, "b": 6.079, "c": 5.207}, "sites": [["W", "8d", 0.244, 0.1232, 0.0811], ["C", "4c", 0, 0.3788, 0.25]], "relaxed_in": "r²SCAN", "starting_structure": "a calculated one from the Materials Project"}, "values": {"replaces": "W", "heat_of_solution_from_its_element_eV": 1.18, "chemical_potential_of_the_replaced_atom_for_that_heat_from_its_element_eV": 0.0, "heat_of_solution_at_saturation_eV": 1.34, "change_of_volume_Å3_per_solute_atom": 6.3}, "ground_state": {"method": "r²SCAN", "program": "dft", "energy_above_hull_meV_per_atom": 110, "magnetic_order": "none"}, "notes_on_the_results": {"notes": ["Its heat of solution on W is 1.18 eV, counted from fcc Ca (space group Fm-3m). That is for the growth of the host that favours the solute most, with a chemical potential, counted from the element at 0 K, of 0.00 eV for W, in equilibrium with solid WC from the Materials Project. At saturation the heat on W is 1.34 eV, with chemical potentials, counted from the elements at 0 K, of −0.17 eV for Ca and 0.00 eV for W, in equilibrium with elemental W and solid Ca₂C₃ from our own calculations. That heat depends on how stable solid Ca₂C₃ really is, for which only a predicted structure was used. The higher that is, the less dissolves there. The other elements' sites weren't calculated, and may be cheaper. The host lies 110 meV per atom above its competing phases, which set the chemical potentials. Its own atoms' are on average that much higher, and one element's may be several times that, which would shift the heats.", "Relaxing moves the nearest atoms: 3 C by 0.12 Å outwards on average. By the cell's stress and the host's bulk modulus, each atom of Ca would swell the crystal by 6.3 Å³, or 51% of a mean atom's volume. For the fixed cell's strain, 0.05 eV has been taken off its energy there. No moment was put on the solute."]}, "run_times": {"this_property": ["Choice of a supercell: 2 s on 16 vCPUs (AMD EPYC).", "r²SCAN single point, 5 runs: from 10 s (12 atoms, 1,024 k-points) to 3.3 min (48 atoms, 256 k-points) on 16 vCPUs (AMD EPYC), summing to 4.9 min.", "r²SCAN relaxation in a fixed cell, 2 runs (48 atoms, 3×3×3 k-mesh): 68 s (6 steps) and 68 s (5 steps) on 16 vCPUs (AMD EPYC).", "Together these used 1.9 vCPU-hours.", "Its runs, timed or not, include those on the perfect crystal, but not any shared ones behind its elements' energies and its competing phases."]}}